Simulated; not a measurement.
{"formula": "LaFe2GeN", "space_group": "Cmcm", "property": "relaxed structure and formation energy", "method": {"name": "r²SCAN", "program": "dft", "known_error": "On magnetic metals in our tests, it missed measured formation enthalpies by 0.08 eV per atom and volumes by 2% on average. Its competing phases and elements may have used any of our builds. Put on one zero, their energies agreed within 0.13 meV per atom in nine of ten, but about one magnetic run in fifty ended in another state."}, "notes": ["A learned potential took the relaxation's first steps, and DFT finished it. No distortion of lower symmetry was looked for, except any that an order of spins or orbitals brings, so the crystal may be unstable against one.", "The hull is built from a list of measured and predicted phases of these elements, in the same method. Most of those were relaxed by a learned potential and then loosely by DFT, which in a few left the potential's cell as it was.", "In our tests the cohesive energies of 22 transition metals missed by 0.4 eV per atom on average, and a compound carries its elements' errors in proportion.", "Our list of phases has no other structure of this formula, so none was compared.", "r²SCAN can give a metal moments that are too large, or that the real one lacks, and can choose the wrong order."], "caution": "Some of these results are doubtful; see the notes after them.", "structure": {"cell": {"a": 3.774, "b": 11.144, "c": 7.387}, "sites": [["La", "4c", 0, 0.4567, 0.25], ["Fe", "8f", 0, 0.166, 0.0516], ["Ge", "4c", 0, 0.7306, 0.25], ["N", "4a", 0, 0, 0]], "relaxed_in": "r²SCAN", "before_relaxation": {"source": "a calculated one from the Alexandria database", "space_group": "Cmcm", "cell": {"a": 3.94, "b": 10.823, "c": 6.899}, "sites": [["La", "4c", 0, 0.4456, 0.25], ["Fe", "8f", 0, 0.1584, 0.0602], ["Ge", "4c", 0, 0.7265, 0.25], ["N", "4a", 0, 0, 0]]}}, "values": {"formation_energy_eV_per_atom": -0.703, "energy_above_hull_meV_per_atom": 0, "cohesive_energy_eV_per_atom": 5.09, "band_gap_eV": 0.0, "states_at_fermi_level_per_eV_per_atom": 0.07, "unenhanced_sommerfeld_coefficient_mJ_per_K2_per_mol_of_atoms": 0.16, "density_g_per_cm3": 7.21, "volume_Å3_per_atom": 15.53, "magnetic_order": "antiferromagnetic", "kind_of_order_is_decided_in_this_method": true, "net_moment_μB_per_formula_unit": 0.0, "dimensions_of_bonding": 3, "is_polar": false, "nearest_neighbours_Å": {"Fe–N": 1.89, "Fe–Ge": 2.5, "La–N": 2.68}, "neighbours": {"La": "4 N at 2.68 Å, 3 Ge (1 at 3.05 and 2 at 3.15 Å), 10 Fe (4 at 3.22, 4 at 3.34 and 2 at 3.56 Å) and 4 La (2 at 3.77 and 2 at 3.82 Å)", "Fe": "1 N at 1.89 Å, 3 Ge (2 at 2.50 and 1 at 2.51 Å), 3 Fe (2 at 2.77 and 1 at 2.93 Å) and 4 La (2 at 3.22 and 2 at 3.34 Å)", "Ge": "6 Fe (4 at 2.50 and 2 at 2.51 Å) and 3 La (1 at 3.05 and 2 at 3.15 Å)", "N": "2 Fe at 1.89 Å (180° apart) and 4 La at 2.68 Å [NFe₂La₄ octahedron]"}, "shortest_distances_of_other_pairs_Å": {"Ge–Ge": 3.77}, "lowest_mixture_of_other_formulas": [{"formula": "La3Fe2Ge2N3", "space_group": "I4/mmm", "share_of_atoms": 0.667, "formation_energy_eV_per_atom": -0.968, "structure_is_by_analogy": true}, {"formula": "Fe3Ge", "space_group": "Pm-3m", "share_of_atoms": 0.222, "formation_energy_eV_per_atom": -0.075, "structure_is_from": "the Materials Project"}, {"formula": "Fe9Ge", "space_group": "C2/m", "share_of_atoms": 0.111, "formation_energy_eV_per_atom": -0.05, "structure_is_by_analogy": true}], "energy_above_that_mixture_meV_per_atom": -35}, "notes_on_the_results": {"notes": ["The states at the Fermi level are averaged over about 0.1 eV. Its bands overlap so little that this average may be what gives it most of them, so they and the Sommerfeld coefficient are only rough.", "Through its 4 N, La shares edges with 4 La, and corners with 4 La (La–N–La 180°). That count leaves out Fe and Ge.", "The formation energy is relative to double hcp La, ferromagnetic bcc Fe, diamond Ge and N₂ molecules.", "Any gap is under 0.05 eV, as the valence and conduction bands touch or nearly do. They are at most 0.01 eV apart.", "Its bands, in r²SCAN, touch or overlap only slightly, and that functional can close a real gap."]}, "run_times": {"relaxation_and_ground_state": ["The learned potential PET-OMat, first guess at the structure, which DFT may not use (10 atoms): 8 s on 4 vCPUs (AMD EPYC).", "r²SCAN single point, 5 runs (10 atoms): from 14 s (72 k-points, spin-polarised) to 48 s (288 k-points, spin-polarised, light settings) on 4 vCPUs (AMD EPYC), summing to 2.7 min.", "r²SCAN single point, 12 runs (spin-polarised): from 10 s (10 atoms, 288 k-points, light settings) to 23 s (20 atoms, 144 k-points, light settings) on 16 vCPUs (AMD EPYC), summing to 3.0 min.", "r²SCAN relaxation, 7 runs (spin-polarised): from 16 s (10 atoms, 240 k-points, 4 steps) to 39 s (20 atoms, 120 k-points, 6 steps) on 16 vCPUs (AMD EPYC), summing to 3.0 min.", "r²SCAN single point with band energies, 4 runs (20 atoms, 120 k-points, spin-polarised): from 20 s (bands at 16 k-points) to 32 s (bands at 85 k-points) on 16 vCPUs (AMD EPYC), summing to 1.8 min.", "Together these used 2.3 vCPU-hours."]}}